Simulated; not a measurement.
{"formula": "C14H16CoN6O4S2", "space_group": "P-1", "property": "refractive index and optical absorption", "method": {"name": "r²SCAN+rVV10 by independent particles, moved to HSE06's gap, without excitons, local fields, phonons or spin–orbit coupling", "program": "dft", "known_error": "We have no test on magnets, and in our tests on 54 other crystals with direct gaps over 1.2 eV, it missed the refractive index measured below the gap by 3% on average."}, "notes": ["The onsets share the error of HSE06's gap. In our tests on 44 magnetic insulators of 3d metals, HSE06 missed the measured gap, mostly an edge of absorption, by 0.7 eV on average, and was usually too wide.", "Coordinates of k are in the reciprocal axes of the conventional cell.", "The remaining notes are on the crystal's structure and ground state.", "Without a U, the gap in r²SCAN+rVV10 of a compound with moments on an open d shell can be several times too narrow.", "r²SCAN+rVV10 can choose the wrong magnetic order, or give one to a crystal that really has none."], "caution": "Some of these results are doubtful; see the notes after them.", "values": {"refractive_index_at_long_wavelengths": 1.73, "electronic_permittivity": 3.0, "refractive_index_at_589_nm": 1.76, "refractive_index_at_589_nm_by_polarisation": {"at 19° from b": 1.66, "at 35° from c": 1.76, "at 18° from a": 1.86}, "birefringence_at_long_wavelengths": 0.188, "birefringence_at_589_nm": 0.204, "abbe_number": 33, "onset_of_direct_absorption_at_1_per_μm_eV": 4.22, "onset_above_band_gap_eV": 0.54, "onset_of_direct_absorption_at_10_per_μm_eV": 6.16, "direct_absorption_at_589_nm_per_μm": 0, "efficiency_of_an_ideal_solar_cell_0.5_μm_thick_by_direct_absorption_percent": 0.1}, "structure": {"cell": {"a": 7.406, "b": 7.944, "c": 8.898, "alpha": 73.88, "beta": 70.25, "gamma": 65.64}, "sites": [["Co", "1a", 0, 0, 0], ["C", "2i", 0.0041, 0.2527, 0.3778], ["C", "2i", 0.0455, 0.1793, 0.2399], ["C", "2i", 0.1537, 0.3167, 0.4021], ["C", "2i", 0.1759, 0.7443, 0.5027], ["C", "2i", 0.2569, 0.8769, 0.6706], ["C", "2i", 0.31, 0.8076, 0.5284], ["C", "2i", 0.4337, 0.7656, 0.0701], ["O", "2i", 0.0521, 0.2401, 0.8587], ["O", "2i", 0.17, 0.3048, 0.5391], ["N", "2i", 0.081, 0.886, 0.7837], ["N", "2i", 0.2728, 0.3818, 0.2689], ["N", "2i", 0.2961, 0.8832, 0.0225], ["H", "2i", 0.0735, 0.2577, 0.7409], ["H", "2i", 0.1628, 0.2679, 0.8709], ["H", "2i", 0.188, 0.1657, 0.1469], ["H", "2i", 0.2096, 0.6923, 0.3923], ["H", "2i", 0.2473, 0.4122, 0.1578], ["H", "2i", 0.3566, 0.9277, 0.6966], ["H", "2i", 0.3805, 0.4232, 0.2782], ["H", "2i", 0.4549, 0.8015, 0.4408], ["S", "2i", 0.3769, 0.4019, 0.8642]], "relaxed_in": "r²SCAN+rVV10", "starting_structure": "a measured one from the Crystallography Open Database"}, "ground_state": {"method": "r²SCAN+rVV10", "program": "dft", "energy_above_hull_meV_per_atom": 189, "magnetic_order": "ferromagnetic", "kind_of_order_is_decided_in_this_method": false}, "notes_on_the_results": {"notes": ["Every transition is moved up by 2.04 eV, which makes the least direct gap 3.71 eV, as in HSE06. The band gap in HSE06 is 3.68 eV, and without phonons nothing is absorbed between the two.", "The transition across r²SCAN+rVV10's least direct gap, at a point near k = (−0.02, 0.23, 0.1), is forbidden or nearly so: its Kane energy 2|p|²/m is under 0.01 eV. The first transition at that point whose mean Kane energy is 1 eV or more lies 2.98 eV higher.", "Direct absorption that is under 1 per μm, but can still matter in a thick piece, begins at the least direct gap of 3.71 eV.", "Some polarisation reaches 1 per μm at 4.19 eV, and at 4.68 eV all of them do, a spread of 0.49 eV. The first polarisation lies nearly perpendicular to the ab plane and the last at 47° from a, 55° apart.", "Up to 11 eV, the mean ε₂, smoothed by 0.1 eV, has peaks of 0.42 at 5.0 eV, 4.7 at 6.8 eV and 4.8 at 8.0 eV.", "The shift exceeds the gap that it corrects, so the strength of the absorption near the edge is uncertain. Where that absorption is strong, the index is uncertain too, even at long wavelengths. In a magnet one shift for all transitions is crude, and those within an ion's own shell, which colour many such crystals, are missing.", "The remaining notes are on the crystal's structure and ground state.", "The magnetic order is undecided, since the lowest states are too close to rank with confidence. The spins lie 7.4 Å or more apart and hardly couple, so they would be paramagnetic at all but the lowest temperatures."]}, "run_times": {"this_property": ["HSE06 single point with band energies (43 atoms, 18 k-points, bands at 7 k-points, spin-polarised): 2.3 min on 16 vCPUs (Intel Xeon).", "r²SCAN+rVV10 single point with independent-particle optics (43 atoms, 120 k-points, 190 bands, k·p interpolation between the k-points, spin-polarised): 2.0 min on 16 vCPUs (Intel Xeon).", "r²SCAN+rVV10 single point with independent-particle optics (43 atoms, 120 k-points, 1 k-point for the optics, 62 empty bands, spin-polarised): 2.0 min on 16 vCPUs (AMD EPYC).", "Together these used 1.7 vCPU-hours."]}}